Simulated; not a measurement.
{"formula": "BaMn(BO3)2", "space_group": "R-3", "property": "magnetic ordering temperature, exchange couplings and magnons", "method": {"name": "r²SCAN+U (U = 1.7 eV on Mn) fit to collinear orders' energies, with a classical Monte Carlo", "program": "The DFT code and UppASD 6.0.2", "known_error": "On oxides and fluorides with a U it was mostly too low, and came within a quarter of the measured ordering temperature for 7 of 9 in our first test but only 1 of 11 in a second, where it gave 0.1 to 2 times the measured one, and it was far too high for a ferromagnetic iodide."}, "notes": ["These values belong to the calculated collinear order, which may well not be the real one, and another order would have others.", "The couplings are from the energies of collinear orders, with the relaxed crystal held. 18 runs were made, in cells of up to 40 atoms. The k-meshes have 24 to 49 points.", "The magnons are from linear spin-wave theory without anisotropy.", "The Curie–Weiss temperature is much rougher than an ordering temperature, and can have the wrong sign where couplings compete.", "A coupling's neighbours are the number of such pairs that an atom of its first site has, on average.", "With the same couplings, quantum spins S would have mean-field and Curie–Weiss temperatures (S + 1)/S times as large as these classical ones.", "With a U the couplings and magnons may still be too strong. Classical spins order too low, which can hide that in the temperature.", "The remaining notes are on the crystal's structure and ground state.", "In our tests on oxides, the gap in r²SCAN with a U missed measured ones by 0.5 eV on average, and was about as often too wide as too narrow.", "r²SCAN+U can choose the wrong magnetic order, or give one to a crystal that really has none."], "caution": "Some of these results are doubtful; see the notes after them.", "structure": {"cell": {"a": 4.866, "c": 17.244}, "sites": [["Ba", "3a", 0, 0, 0], ["Mn", "3b", 0, 0, 0.5], ["B", "6c", 0, 0, 0.225], ["O", "18f", 0.0217, 0.4296, 0.8975]], "relaxed_in": "r²SCAN+U (U = 1.7 eV on Mn)", "starting_structure": "a calculated one from the Alexandria database"}, "values": {"neel_temperature_K": 27, "mean_field_temperature_K": 43, "curie_weiss_temperature_K": 41, "model_keeps_the_order": true, "magnon_bandwidth_meV": 11, "fastest_magnon_speed_km_per_s": 0.7, "slowest_magnon_speed_km_per_s": 0.2, "mean_spins_with_what_they_induce_μB": {"Mn": 3.0}, "chief_couplings": [{"pair": "Mn–Mn", "distance_Å": 4.87, "neighbours": 6, "spins": "parallel", "J_meV": 1.81}, {"pair": "Mn–Mn", "distance_Å": 6.4, "neighbours": 6, "spins": "opposed", "J_meV": -0.03}, {"pair": "Mn–Mn", "distance_Å": 8.04, "neighbours": 6, "spins": "opposed", "J_meV": -0.02}]}, "ground_state": {"method": "r²SCAN+U", "program": "dft", "energy_above_hull_meV_per_atom": 21, "magnetic_order": "antiferromagnetic", "kind_of_order_is_decided_in_this_method": false}, "notes_on_the_results": {"notes": ["They are fitted to E = −Σ J e·e over pairs of unit vectors, so a positive J favours parallel spins. There are 6 couplings, out to 9.4 Å, which take in those of longer bonds. Of the couplings, 3 are too small to tell from none, and taken as none. The fit misses the energies by 0.03 meV per spin, where those energies span 7.5 meV per spin.", "All of one atom's couplings add up to: Mn +11.2 meV. In such a sum each counts as positive where it favours this order. In the model, parallel spins lie 0.35 meV per spin above this order, with the structure held.", "In the model this order is stable against every small turn, so no spiral, canting or other order lies lower.", "In one direction its order has next to no stiffness, since its layers or chains are hardly coupled or since couplings cancel, and a lone layer or chain of such spins never quite orders. So the Monte Carlo's figure is only an estimate: the temperature at which the order spreads across the finite sample that was simulated, or across one of its layers. Whether and where the real crystal orders would depend on its anisotropy and on quantum fluctuations, which are left out.", "The remaining notes are on the crystal's structure and ground state.", "The magnetic order is undecided, since the lowest states are too close to rank with confidence.", "The gap depends on the order: in r²SCAN+U and on the same k-points, another state, with a net moment of 3.0 μB per formula unit, has a gap that is 0.08 eV narrower."]}, "run_times": {"this_property": ["r²SCAN+U single point, 2 runs (20 atoms, 49 k-points, spin-polarised): 13 to 19 s each on 4 vCPUs (AMD EPYC).", "r²SCAN+U single point, 16 runs (spin-polarised): from 10 s (20 atoms, 48 k-points) to 19 s (40 atoms, 24 k-points) on 16 vCPUs (AMD EPYC), summing to 3.9 min.", "UppASD, classical Heisenberg Monte Carlo temperature scan with the model's ground state and spin waves (2 spins and 18 couplings per cell, supercells of some thousands of spins): 26 s on 16 vCPUs (AMD EPYC).", "Together these used 72 vCPU-minutes."]}}